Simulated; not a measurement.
{"formula": "ZrRuIr2", "space_group": "P4/mmm", "property": "Mössbauer parameters", "of": {"nucleus": "193Ir"}, "method": {"name": "r²SCAN", "program": "dft", "known_error": "These runs use's own PAW data, which differ from the ground state's."}, "notes": ["Spin–orbit coupling is left out, which can move the gradients at and beside Ir. In our tests it moved some heavy elements' by next to nothing, and Bi's in Bi₂Se₃ by over half.", "Where the asymmetry is near 1, the signs and Vzz's axis say little."], "structure": {"cell": {"a": 3.953, "c": 3.942}, "sites": [["Zr", "1a", 0, 0, 0], ["Ru", "1c", 0.5, 0.5, 0], ["Ir", "2e", 0, 0.5, 0.5]], "relaxed_in": "r²SCAN", "starting_structure": "a calculated one from the Alexandria database"}, "values": {"sites": {"Ir": {"isomer_shift_mm_per_s": 0.96, "quadrupole_splitting_mm_per_s": 1.43, "Vzz_1e21_V_per_m2": 8.08, "asymmetry": 0.97, "Vzz_axis": "along c"}}}, "ground_state": {"method": "r²SCAN", "program": "dft", "energy_above_hull_meV_per_atom": 50, "magnetic_order": "none"}, "notes_on_the_results": {"notes": ["The parameters are for atoms at rest. Velocities are for the γ ray of 73 keV. The splitting has the sign of eQVzz, for the ground level's tabulated quadrupole moment Q of +751 mb (Stone, IAEA, INDC(NDS)-0833, 2021).", "By Löwdin's projections in the DFT code, Ir's d orbitals hold 7.92 electrons, and dxy + dx²−y² − (dxz + dyz)/2 − dz² is −0.04, with z along the axis of Vzz. These counts move charge from anions to cations, so they compare only between sites with like neighbours, and to about 0.03 electron. A positive imbalance makes Vzz more positive, but uneven p orbitals, which aren't counted, often outweigh it.", "The isomer shift is against Ir metal, from the density at the nucleus by a straight line that is fitted to the measured shifts of 7 sites. So few sites make the known error itself unsure, and five of them are complex ions, which we calculated in salts of our own choice."]}, "run_times": {"this_property": ["r²SCAN single point with electric field gradients (4 atoms, 15,680 k-points): 1.9 min on 4 vCPUs (Intel Xeon).", "r²SCAN single point with electric field gradients on a coarser k-mesh as a check (4 atoms, 6,300 k-points): 49 s on 4 vCPUs (Intel Xeon).", "r²SCAN single point (4 atoms, 3,528 k-points): 13 s on 4 vCPUs (AMD EPYC).", "Together these used 12 vCPU-minutes."]}}